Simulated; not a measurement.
{"formula": "NdB4", "space_group": "P4/mbm", "property": "relaxed structure and ground state", "method": {"name": "optB88-vdW", "program": "VASP 6.6.1", "in_general": "The crystal is relaxed with density functional theory in VASP, a plane-wave PAW code, using optB88-vdW, a nonlocal van der Waals functional, with spin. DFT starts from a learned potential's guess (PET-MAD or PET-OMat) where that lies near the starting structure, and from the starting structure too where the guess goes far. A few collinear magnetic orders are tried wherever a moment survives, and the relaxation keeps the starting symmetry unless such an order lowers it. All this is at 0 K, for perfectly ordered crystals, without zero-point energy, spin–orbit coupling or a Hubbard U. VASP gives the energies, forces and stresses, and our own optimiser moves the atoms and the cell, with the stress corrected for the finite cutoff.", "caveats": ["Holding 4f in the core can leave false steps in formation energy against La and Lu, which keep it in the valence. We haven't measured them in optB88-vdW. A frozen 4f shell overstates the lanthanides' contraction. In our r²SCAN tests against measured cells, insulators' volumes were typically 2% too large with Pr or Nd and 1 to 2% too small with Dy to Tm, against 0.5% too large with Y, La or Lu.", "Our PAW files hold the 4f electrons of Nd in the core, as those of a trivalent ion, so its 4f moments and levels are left out unless a method treats that shell by name."]}, "notes": ["Nd is calculated as trivalent, with its 4f electrons held in the core, so their moment and levels are left out.", "Holding 4f in the core can leave false steps in formation energy against La and Lu, which keep it in the valence. We haven't measured them in optB88-vdW. A frozen 4f shell overstates the lanthanides' contraction. In our r²SCAN tests against measured cells, insulators' volumes were typically 2% too large with Pr or Nd and 1 to 2% too small with Dy to Tm, against 0.5% too large with Y, La or Lu."], "values": {"volume_Å3_per_atom": 10.8, "density_g_per_cm3": 5.76, "formation_energy_eV_per_atom": -0.587, "band_gap_eV": 0.0, "magnetic_order_without_4f_moments": "none"}, "structure": {"cell": {"a": 7.238, "c": 4.125}, "sites": [["Nd", "4g", 0.1823, 0.6823, 0], ["B", "4e", 0, 0, 0.2047], ["B", "4h", 0.4118, 0.9118, 0.5], ["B", "8j", 0.0389, 0.1744, 0.5]], "relaxed_in": "optB88-vdW", "starting_structure": "a measured one from the Crystallography Open Database", "before_relaxation": {"space_group": "P4/mbm", "cell": {"a": 7.178, "c": 4.1}, "sites": [["Nd", "4g", 0.1831, 0.6831, 0], ["B", "4e", 0, 0, 0.2053], ["B", "4h", 0.4114, 0.9114, 0.5], ["B", "8j", 0.0392, 0.1749, 0.5]]}}, "measured": ["Measured at an unlisted temperature: a = 7.178 Å and c = 4.100 Å (Journal of Alloys and Compounds 316, 4, 2001; COD 1511491). The relaxed volume is 2.3% larger. In the measured cell, the relaxed fractional coordinates put every atom within 0.01 Å of its measured place."], "notes_on_the_results": {"notes": ["Relaxed NdB₄: space group P4/mbm, 20 atoms in the primitive cell, 10.80 Å³ per atom, 5.76 g/cm³", "Neighbours: Nd has 18 B at 2.78 to 3.13 Å and 5 Nd (1 at 3.73 and 4 at 3.75 Å). B1 has 5 B (1 at 1.69 and 4 at 1.78 Å) and 4 Nd at 2.78 Å. B2 has 3 B (2 at 1.76 and 1 at 1.80 Å) and 6 Nd (4 at 2.92 and 2 at 3.13 Å). B3 has 5 B (1 at 1.76, 2 at 1.78 and 2 at 1.83 Å) and 4 Nd (2 at 2.81 and 2 at 2.89 Å).", "Formation energy: −0.587 eV per atom, from double hcp Nd (space group P6_3/mmc) and α-rhombohedral B (space group R-3m).", "Magnetism: no moments survive from a start with parallel spins. Nd's 4f moment is left out, since its 4f electrons are held in the core.", "Band gap (optB88-vdW): none, so it is a metal. Its electrons could fill whole bands, but these overlap the next by at least 0.82 eV. The density of states at the Fermi level, averaged over about 0.1 eV, is 0.09 per eV per atom."]}, "run_times": {"this_calculation": ["The learned potential PET-OMat, first guess at the structure, which DFT may not use (20 atoms): 8 s on 4 vCPUs (AMD EPYC).", "VASP, optB88-vdW single point, 2 runs (20 atoms): 26 s (24 k-points, spin-polarised, light settings) and 64 s (216 k-points) on 32 vCPUs.", "The learned potential PET-OMat, finite-difference Hessian to precondition DFT's relaxation, 2 runs (20 atoms): 8 to 11 s each on 4 vCPUs (Intel Xeon).", "VASP, optB88-vdW relaxation, 2 runs (20 atoms, 3 steps): 86 s (80 k-points) and 2.0 min (216 k-points) on 32 vCPUs (Intel Xeon).", "VASP, optB88-vdW single point with band energies (20 atoms, 192 k-points, bands at 77 k-points): 1.8 min on 32 vCPUs (Intel Xeon).", "Together these used 3.6 vCPU-hours."]}}